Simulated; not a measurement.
{"formula": "KLi3Ca4Cl12", "space_group": "Im-3", "property": "refractive index and optical absorption", "method": {"name": "r²SCAN+rVV10 by independent particles, moved to HSE06's gap, without excitons, local fields, phonons or spin–orbit coupling", "program": "dft", "known_error": "In our tests on 54 crystals with direct gaps over 1.2 eV, it missed the refractive index measured below the gap by 3% on average, while Abbe numbers were about a quarter too high, and absorption near the edge was often only half the measured."}, "notes": ["The onsets rest on HSE06's gap, which is too narrow in such halides, and leave out excitons, which lower a real edge and so take back part of that error. In our tests on five, that gap lay from 1.5 eV under the measured edge of absorption to 0.3 above it.", "The remaining notes are on the crystal's structure and ground state.", "The gap of a halide in r²SCAN+rVV10 is typically 25 to 35% too narrow, by our tests."], "values": {"refractive_index_at_long_wavelengths": 1.66, "electronic_permittivity": 2.76, "refractive_index_at_589_nm": 1.68, "abbe_number": 46, "onset_of_direct_absorption_at_1_per_μm_eV": 6.93, "onset_above_band_gap_eV": 0.14, "onset_of_direct_absorption_at_10_per_μm_eV": 7.41, "direct_absorption_at_589_nm_per_μm": 0, "efficiency_of_an_ideal_solar_cell_0.5_μm_thick_by_direct_absorption_percent": 0.0}, "structure": {"cell": {"a": 9.99}, "sites": [["K", "2a", 0, 0, 0], ["Li", "6b", 0, 0.5, 0.5], ["Ca", "8c", 0.25, 0.25, 0.25], ["Cl", "24g", 0, 0.1695, 0.3159]], "relaxed_in": "r²SCAN+rVV10", "starting_structure": "a calculated one from the Alexandria database"}, "ground_state": {"method": "r²SCAN+rVV10", "program": "dft", "energy_above_hull_meV_per_atom": 52, "magnetic_order": "none"}, "notes_on_the_results": {"notes": ["Every transition is moved up by 0.72 eV, which makes the least direct gap 6.91 eV, as in HSE06. The band gap in HSE06 is 6.79 eV, and without phonons nothing is absorbed between the two.", "The transition across r²SCAN+rVV10's least direct gap, at Γ, is allowed: its Kane energy 2|p|²/m is 6.00 eV, as a mean over polarisations. That is summed over the 3 transitions within about 0.03 eV of the lowest.", "Up to 14 eV, the mean ε₂, smoothed by 0.1 eV, has peaks of 4.2 at 8.1 eV, 4.0 at 9.2 eV, 4.2 at 10.4 eV and 3.1 at 12.7 eV."]}, "run_times": {"this_property": ["HSE06 single point with band energies (20 atoms, 3×3×3 k-mesh, bands at 3 k-points): 28 s on 16 vCPUs (Intel Xeon).", "r²SCAN+rVV10 single point with independent-particle optics (20 atoms, 32 k-points, 189 bands, k·p interpolation between the k-points): 83 s on 4 vCPUs (Intel Xeon).", "r²SCAN+rVV10 single point with independent-particle optics (20 atoms, 32 k-points, 1 k-point for the optics, 78 empty bands): 43 s on 4 vCPUs (Intel Xeon).", "Together these used 16 vCPU-minutes."]}}